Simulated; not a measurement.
{"formula": "LaAs2", "space_group": "P2_1/c", "property": "point defect", "of": {"defect": "Se on As's site", "site": ["As", "4e", 0.4649, 0.15, 0.6704]}, "method": {"name": "r²SCAN+rVV10 supercell at one k-point, searched from several starting structures in PBEsol, corrected for its size, and set against HSE06's band edges", "program": "VASP 6.6.1, with our DFT code for the band edges and the permittivity, and pydefect 0.10.1 for the correction"}, "notes": ["Charges from +1 to −1 were calculated, in a supercell of 48 atoms whose images lie 11.0 Å apart. There, at one mean-value k-point, away from Γ, VASP relaxed eleven defect structures with PBEsol, and then, with r²SCAN+rVV10, the best at each charge that the defect held. A relaxation stops, often at its first step in the second functional, once it is predicted to gain under 4 meV more in the first or 8 meV in the second, and that gain is counted. One that runs out of steps may have up to 50 meV left. The size correction (after Kumagai and Oba) uses a static permittivity of 19 to 27 by axis. Of two sites it is on the one that is lowest at a charge of +1, by 0.45 eV in PBEsol. Its other charges were started only there, and on another site its levels may differ."], "caution": "Some of these results are doubtful; see the notes after them.", "values": {"host_band_gap_eV": 0.4, "stable_charges": [1, 0, -1], "transition_levels": [{"charges": "+1/0", "above_valence_band_eV": 0.1, "below_conduction_band_eV": 0.3}, {"charges": "0/-1", "above_valence_band_eV": 0.13, "below_conduction_band_eV": 0.27}], "formation_energy_with_fermi_level_at_valence_band_top_eV": {"+1": 0.78, "0": 0.88, "-1": 1.01}, "formation_energy_with_fermi_level_in_mid_gap_eV": 0.81, "growth_for_these_energies": {"favours_the_defect": "most", "chemical_potentials_from_elements_at_0_K_eV": {"Se": -1.68, "As": 0.0}, "in_equilibrium_with": ["solid LaAsSe (structure by analogy)"]}, "unpaired_electrons": {"+1": 0, "0": 1, "-1": 0}}, "structure": {"cell": {"a": 4.24, "b": 6.935, "c": 10.683, "beta": 106.6}, "sites": [["La", "4e", 0.0877, 0.1847, 0.361], ["As", "4e", 0.284, 0.6228, 0.4506], ["As", "4e", 0.4649, 0.15, 0.6704]], "relaxed_in": "r²SCAN+rVV10", "starting_structure": "a calculated one from the Materials Project"}, "ground_state": {"method": "r²SCAN+rVV10", "program": "our DFT code", "energy_above_hull_meV_per_atom": 0, "magnetic_order": "none"}, "notes_on_the_results": {"notes": ["Aligned by the mean electrostatic potential, HSE06's valence-band top lies 0.06 eV below r²SCAN+rVV10's, and its conduction-band bottom 0.06 eV above r²SCAN+rVV10's, whose gap is 0.28 eV with the supercell's settings. Unless it is said below, a deep level stays put while those edges move, so its depth changes by that edge's shift.", "At a charge of +1, it has 1 As at 2.51 Å, where As had 1 As at 2.46 Å. At a charge of 0, with one unpaired electron and 64% of the atoms' spin on two As and one Se, it has 2 As at 2.96 to 3.46 Å and 5 La at 3.04 to 3.19 Å, where As had 2 As at 2.46 to 3.45 Å and 5 La at 3.06 to 3.25 Å. At a charge of −1, it has 5 La at 3.03 to 3.20 Å and 4 As at 3.20 to 3.65 Å, where As had 4 As at 2.46 to 3.84 Å and 4 La at 3.06 to 3.24 Å, and lies 0.3 Å off the site.", "Much of the conduction-band bottom lies on La, whose 4f levels r²SCAN+rVV10 misplaces, so the defect's levels are less sure than usual.", "The level (+1/0) lies so near the valence-band top that the charge +1 may not be stable. The charge 0 is stable by only 0.01 eV, which is within this method's error, so it may not be stable at all. Only the nearest neighbours are listed, so longer bonds may be left out.", "The remaining notes are on the crystal's structure and ground state.", "In r²SCAN+rVV10, a gap as narrow as this crystal's is often half the real one, or less."], "on_the_method": {"known_error": "Twenty donors' levels were 0.15 eV from measured ones on average, but the seven deeper than 0.1 eV were 0.4 off and the worst 1.4; formation energies were 0.5 eV off for Schottky and Frenkel pairs, nearly all in halides, and a like calculation of neutral oxygen vacancies was 0.8 eV off."}}, "run_times": {"this_property": ["Our DFT code, r²SCAN single point, 2 runs (12 atoms): 11 s (36 k-points) and 24 s (126 k-points) on 4 vCPUs (AMD EPYC).", "Our DFT code, r²SCAN single point with band energies, 2 runs (12 atoms, 72 k-points): 12 s (bands at 47 k-points) and 20 s (bands at 157 k-points) on 16 vCPUs (AMD EPYC).", "Our DFT code, r²SCAN single point with band energies (12 atoms, 72 k-points, bands at 10 k-points): 15 s on 4 vCPUs (AMD EPYC).", "Our DFT code, HSE06 single point with band energies (12 atoms, 48 k-points, bands at 7 k-points): 5.4 min on 16 vCPUs (Intel Xeon).", "Our DFT code, r²SCAN single point with band energies (12 atoms, 72 k-points, bands at 4 k-points): 26 s on 4 vCPUs (Intel Xeon).", "Our DFT code, r²SCAN DFPT Γ-point phonons, permittivity and Born charges with their ground state (12 atoms, 72 k-points, further k-points of its own for the field's response): 2.4 min on 16 vCPUs (Intel Xeon).", "pydefect, finite-size charge corrections, 10 runs: 2 s each on 4 vCPUs (AMD EPYC), summing to 20 s.", "Its runs, timed or not, include those on the perfect crystal, and any on an element, but not those behind its hull of competing phases."]}}